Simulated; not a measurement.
{"formula": "La3TiAs5", "space_group": "P6_3/mcm", "property": "Seebeck coefficient against doping and temperature", "of": {"carriers": "holes"}, "method": {"name": "Boltzmann equation at a constant relaxation time, on HSE06's bands with spin–orbit coupling, as our own script fitted them to its levels and r²SCAN's", "program": "The DFT code and BoltzTraP2 26.3.1", "known_error": "In our tests on five undoped semimetals at 300 K, it had the wrong sign in two, and missed the measured coefficients by 8 to 79 μV/K, while it gave another, Fe₂VAl, a false gap of about 1 eV. In later tests with the DFT code on ScAs and WSi₂, whose bands overlap by over 1 eV, it had the right signs, and missed their small coefficients by up to 7 μV/K. Our only test on a doped crystal whose bands overlap by over 0.1 eV in r²SCAN was Cu₃SbSe₄, which is really a semiconductor, and there it missed measured coefficients by up to 370 μV/K."}, "notes": ["Each mass is that of one parabolic band with as many holes and the same conductivity or Seebeck coefficient. Those are of the holes alone, and count the undoped crystal's own among them.", "The values without an axis are for grains of all orientations side by side.", "While one sign of carrier conducts, the coefficient depends on how the relaxation time changes with energy, and not on its length. The second set of values has scattering in proportion to the density of states, which in doped crystals missed measurements by more, nearly always falling short, and sometimes had the wrong sign. Among undoped semimetals it had the measured sign in CoSi, NbP, NbAs, TaAs and ScAs, but on r²SCAN's bands not in Fe₂VAl.", "Doping only moves the Fermi level in the static crystal's bands, which is crude at 10²¹ per cm³. Phonon drag and polarons are left out, and whether the crystal can be so doped or so heated isn't calculated."], "caution": "Some of these results are doubtful; see the notes after them.", "structure": {"cell": {"a": 9.021, "c": 5.969}, "sites": [["La", "6g", 0.3802, 0, 0.25], ["Ti", "2b", 0, 0, 0], ["As", "4d", "1/3", "2/3", 0], ["As", "6g", 0.7593, 0, 0.25]], "relaxed_in": "r²SCAN", "starting_structure": "a calculated one from the Open Quantum Materials Database"}, "values": {"net_doping_per_cm3": [1e+18, 1e+19, 1e+20, 1e+21], "seebeck_coefficient_microvolt_per_K": {"300 K": [9, 10, 10, 4], "600 K": [18, 18, 18, 13], "900 K": [24, 24, 23, 18]}, "seebeck_coefficient_with_scattering_by_density_of_states_microvolt_per_K": {"300 K": [-7, -7, -7, 14], "600 K": [12, 12, 11, 17], "900 K": [24, 24, 24, 20]}, "seebeck_coefficient_by_axis_microvolt_per_K": {"a": {"300 K": [21, 21, 20, 16], "600 K": [41, 41, 40, 28], "900 K": [52, 52, 51, 37]}, "c": {"300 K": [7, 7, 7, 1], "600 K": [13, 13, 13, 9], "900 K": [18, 18, 17, 13]}}, "conductivity_over_relaxation_time_1e18_per_ohm_m_s": {"300 K": [230, 230, 240, 260], "600 K": [230, 230, 240, 260], "900 K": [230, 230, 230, 260]}, "conductivity_over_relaxation_time_by_axis_1e18_per_ohm_m_s": {"a": {"300 K": [63, 63, 65, 82], "600 K": [62, 62, 64, 81], "900 K": [62, 62, 64, 79]}, "c": {"300 K": [570, 570, 580, 630], "600 K": [570, 570, 580, 620], "900 K": [570, 570, 570, 620]}}, "undoped_seebeck_coefficient_microvolt_per_K": {"300 K": 9, "600 K": 18, "900 K": 24}, "undoped_seebeck_coefficient_with_scattering_by_density_of_states_microvolt_per_K": {"300 K": -7, "600 K": 12, "900 K": 24}, "undoped_seebeck_coefficient_by_axis_microvolt_per_K": {"a": {"300 K": 21, "600 K": 41, "900 K": 52}, "c": {"300 K": 7, "600 K": 13, "900 K": 18}}, "undoped_conductivity_over_relaxation_time_1e18_per_ohm_m_s": {"300 K": 230, "600 K": 230, "900 K": 230}, "undoped_conductivity_over_relaxation_time_by_axis_1e18_per_ohm_m_s": {"a": {"300 K": 63, "600 K": 62, "900 K": 62}, "c": {"300 K": 570, "600 K": 570, "900 K": 570}}, "undoped_carriers_of_each_sign_per_cm3": {"300 K": 1.7e+21, "600 K": 1.7e+21, "900 K": 1.7e+21}, "fermi_level_below_the_valence_band_top_eV": {"300 K": [0.47, 0.48, 0.49, 0.58], "600 K": [0.47, 0.47, 0.48, 0.58], "900 K": [0.47, 0.47, 0.48, 0.58]}, "conductivity_mass_in_electron_masses": {"300 K": [0.78, 0.78, 0.77, 0.81], "600 K": [0.81, 0.81, 0.81, 0.82], "900 K": [0.83, 0.83, 0.83, 0.84]}, "seebeck_mass_in_electron_masses": {"300 K": [1.5, 1.5, 1.4, 1.0], "600 K": [1.4, 1.4, 1.4, 1.1], "900 K": [1.3, 1.3, 1.2, 1.0]}, "highest_power_factor_over_relaxation_time_1e10_W_per_m_K2_s": {"300 K": 2.7, "600 K": 7.7, "900 K": 13}, "doping_at_that_power_factor_per_cm3": {"300 K": 3e+20, "600 K": 1e+17, "900 K": 1e+17}, "seebeck_coefficient_at_that_power_factor_microvolt_per_K": {"300 K": 11, "600 K": 18, "900 K": 24}, "overlap_of_these_bands_eV": 1.14}, "ground_state": {"method": "r²SCAN", "program": "dft", "energy_above_hull_meV_per_atom": 23, "magnetic_order": "none"}, "notes_on_the_results": {"notes": ["The bands are r²SCAN's, corrected by a fit to HSE06's own levels at 46 k-points. Near the edges the fit misses a point that is left out of it by about 13 meV, on average.", "The bands have an overlap of 1.14 eV, against an overlap of 1.02 eV in r²SCAN with spin–orbit coupling. A narrow gap or an overlap can change much with the method, and these results with it. HSE06 was made self-consistent on a thin k-mesh, which can widen a narrow gap by about 0.05 eV. HSE06 places f bands only roughly, so these results would be unreliable if the narrow f bands of La lay near a band edge, which this calculation doesn't tell.", "Within 0.3 eV of their top, the valence bands have maxima at Γ (one valley).", "BoltzTraP2 interpolated the bands from 574 k-points that symmetry leaves distinct, and misses further points in and around the overlap by about 4 meV.", "If the real crystal has a gap, even HSE06 may leave it too narrow or closed, since the structure was relaxed without one, which can move the bonds that set it.", "The undoped crystal's own electrons and holes change the coefficient by 10 μV/K or more up to 10²¹ per cm³ at 300 K, up to 10²¹ at 600 K and up to 10²¹ at 900 K, and the second set's often at heavier doping and lower temperature too. Those values hang on the overlap, and on giving electrons and holes the same relaxation time.", "The undoped values hang on the overlap, and the coefficient above all on the assumption that electrons and holes have the same relaxation time. At 300 K the two sets disagree even in its sign, so the bands alone don't settle it.", "The highest power factor is sought among the dopings of 10¹⁷ to 10²¹ per cm³ that give the coefficient the carriers' own sign, and leave the Fermi level within 0.5 eV of the overlap. At 600 and 900 K it is still rising at one of those limits. At 300, 600 and 900 K its coefficient is under 100 μV/K in size, so the carriers' own conduction of heat would leave a poor thermoelectric."]}, "run_times": {"this_property": ["r²SCAN+SOC single point with band energies, 16 runs (18 atoms, 175 k-points): from 36 s (bands at 4 k-points) to 1.8 min (bands at 50 k-points) on 16 vCPUs (AMD EPYC), summing to 22 min.", "Gaussian-process model of a hybrid's correction to the bands, 4 runs: 1 to 2 s each on 4 vCPUs (AMD EPYC), summing to 7 s.", "HSE06+SOC single point with band energies, 7 runs (18 atoms, 12 k-points, bands at 6 k-points, light settings): 3.0 to 3.2 min each on 32 vCPUs (AMD EPYC), summing to 21 min.", "BoltzTraP2, band interpolation and Boltzmann transport (18 atoms, 23 bands, 574 irreducible k-points): 17 s on 4 vCPUs (AMD EPYC).", "BoltzTraP2, band interpolation and search for valleys (18 atoms, 23 bands, 574 irreducible k-points): 10 s on 4 vCPUs (AMD EPYC).", "Together these used 17 vCPU-hours."]}}